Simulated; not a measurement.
{"formula": "ZnNi3O7", "space_group": "R-3", "property": "infrared spectrum", "method": {"name": "r²SCAN+U (U = 2.4 eV on Ni), from the harmonic vibrations at Γ and the Born charges", "program": "dft", "known_error": "In our tests of r²SCAN on 200 measured infrared and Raman lines of 41 crystals, half of the frequencies were within 1.6% and nine in ten within 7%, soft ones worst, but no intensity was compared with a measurement."}, "notes": ["By symmetry, the optical modes are 11Ag + 11Eg, seen in Raman spectra alone; and 10Au + 10Eu, seen in infrared spectra alone.", "The lines are at their harmonic, transverse frequencies. Stability away from Γ wasn't calculated. Intensities are areas, averaged over directions and for a mole of the formula as it's written. A relative one has the largest as 100, and is null where symmetry forbids the line. Brackets give the direction of the field that is absorbed. Only the main shares of the kinetic energy are given. A line with no motion named may still stretch bonds.", "The remaining notes are on the crystal's structure and ground state.", "In a compound of low-spin Fe, Co or Ni without moments, the gap in r²SCAN+U can be too wide as well as too narrow."], "structure": {"cell": {"a": 7.372, "c": 14.058}, "sites": [["Zn", "6c", 0, 0, 0.1249], ["Ni", "18f", 0.0474, 0.2403, 0.6663], ["O", "6c", 0, 0, 0.2645], ["O", "18f", 0.0453, 0.2378, 0.4007], ["O", "18f", 0.0533, 0.2643, 0.927]], "relaxed_in": "r²SCAN+U (U = 2.4 eV on Ni)", "starting_structure": "a guess, made by putting other elements into another crystal's structure, and relaxing or resizing it with learned potentials"}, "values": {"infrared_active_lines": 20, "strongest_line_cm-1": 599, "its_intensity_km_per_mol": 2865, "total_intensity_km_per_mol": 5489, "highest_polar_longitudinal_frequency_cm-1": 725, "lines": [{"frequency_cm-1": 143, "symmetry": "Eg", "relative_intensity": null, "raman_active": true, "kinetic_energy": "Zn 78%"}, {"frequency_cm-1": 156, "symmetry": "Ag", "relative_intensity": null, "raman_active": true, "kinetic_energy": "Zn 75%"}, {"frequency_cm-1": 166, "symmetry": "Au (∥ c)", "relative_intensity": 3, "raman_active": false, "kinetic_energy": "Zn 64%, O 28%"}, {"frequency_cm-1": 180, "symmetry": "Eg", "relative_intensity": null, "raman_active": true, "kinetic_energy": "O 52%, Ni 45%"}, {"frequency_cm-1": 180, "symmetry": "Eu (⊥ c)", "relative_intensity": 3, "raman_active": false, "kinetic_energy": "Zn 70%, Ni 18%"}, {"frequency_cm-1": 211, "symmetry": "Eu (⊥ c)", "relative_intensity": 0, "raman_active": false, "kinetic_energy": "Ni 61%, O 39%"}, {"frequency_cm-1": 249, "symmetry": "Ag", "relative_intensity": null, "raman_active": true, "kinetic_energy": "Ni 55%, O 28%, Zn 17%"}, {"frequency_cm-1": 270, "symmetry": "Au (∥ c)", "relative_intensity": 0, "raman_active": false, "kinetic_energy": "Ni 64%, O 30%"}, {"frequency_cm-1": 279, "symmetry": "Eg", "relative_intensity": null, "raman_active": true, "kinetic_energy": "Ni 66%, O 27%"}, {"frequency_cm-1": 297, "symmetry": "Ag", "relative_intensity": null, "raman_active": true, "kinetic_energy": "Ni 72%, O 27%"}, {"frequency_cm-1": 324, "symmetry": "Au (∥ c)", "relative_intensity": 0, "raman_active": false, "kinetic_energy": "O 66%, Ni 27%"}, {"frequency_cm-1": 346, "symmetry": "Eu (⊥ c)", "relative_intensity": 0, "raman_active": false, "kinetic_energy": "Ni 56%, O 41%"}, {"frequency_cm-1": 370, "symmetry": "Eg", "relative_intensity": null, "raman_active": true, "kinetic_energy": "Ni 48%, O 47%"}, {"frequency_cm-1": 396, "symmetry": "Eu (⊥ c)", "relative_intensity": 0, "raman_active": false, "kinetic_energy": "O 75%, Ni 19%"}, {"frequency_cm-1": 402, "symmetry": "Au (∥ c)", "relative_intensity": 0, "raman_active": false, "kinetic_energy": "Ni 51%, O 45%"}, {"frequency_cm-1": 403, "symmetry": "Ag", "relative_intensity": null, "raman_active": true, "kinetic_energy": "Ni 64%, O 30%"}, {"frequency_cm-1": 416, "symmetry": "Eg", "relative_intensity": null, "raman_active": true, "kinetic_energy": "O 49%, Ni 47%"}, {"frequency_cm-1": 419, "symmetry": "Ag", "relative_intensity": null, "raman_active": true, "kinetic_energy": "O 85%"}, {"frequency_cm-1": 520, "symmetry": "Eg", "relative_intensity": null, "raman_active": true, "kinetic_energy": "O 94%", "motion": "stretches Ni–O"}, {"frequency_cm-1": 522, "symmetry": "Eu (⊥ c)", "relative_intensity": 5, "raman_active": false, "kinetic_energy": "O 93%", "motion": "stretches Ni–O"}, {"frequency_cm-1": 526, "symmetry": "Au (∥ c)", "relative_intensity": 0, "raman_active": false, "kinetic_energy": "O 83%, Ni 17%", "motion": "stretches Ni–O"}, {"frequency_cm-1": 538, "symmetry": "Eu (⊥ c)", "relative_intensity": 0, "raman_active": false, "kinetic_energy": "O 93%", "motion": "stretches Ni–O"}, {"frequency_cm-1": 539, "symmetry": "Ag", "relative_intensity": null, "raman_active": true, "kinetic_energy": "O 98%", "motion": "stretches Ni–O"}, {"frequency_cm-1": 549, "symmetry": "Eg", "relative_intensity": null, "raman_active": true, "kinetic_energy": "O 85%, Ni 15%", "motion": "stretches Ni–O"}, {"frequency_cm-1": 555, "symmetry": "Ag", "relative_intensity": null, "raman_active": true, "kinetic_energy": "O 79%, Ni 21%", "motion": "stretches Ni–O"}, {"frequency_cm-1": 563, "symmetry": "Au (∥ c)", "relative_intensity": 0, "raman_active": false, "kinetic_energy": "O 84%, Ni 16%", "motion": "stretches Ni–O"}, {"frequency_cm-1": 576, "symmetry": "Ag", "relative_intensity": null, "raman_active": true, "kinetic_energy": "O 90%", "motion": "stretches Ni–O"}, {"frequency_cm-1": 578, "symmetry": "Eg", "relative_intensity": null, "raman_active": true, "kinetic_energy": "O 85%", "motion": "stretches Ni–O"}, {"frequency_cm-1": 584, "symmetry": "Eu (⊥ c)", "relative_intensity": 3, "raman_active": false, "kinetic_energy": "O 77%, Ni 23%", "motion": "stretches Ni–O"}, {"frequency_cm-1": 599, "symmetry": "Eu (⊥ c)", "relative_intensity": 100, "raman_active": false, "kinetic_energy": "O 72%, Ni 28%", "motion": "stretches Ni–O"}, {"frequency_cm-1": 603, "symmetry": "Eg", "relative_intensity": null, "raman_active": true, "kinetic_energy": "O 87%", "motion": "stretches Ni–O"}, {"frequency_cm-1": 613, "symmetry": "Ag", "relative_intensity": null, "raman_active": true, "kinetic_energy": "O 75%, Ni 25%", "motion": "stretches Ni–O"}, {"frequency_cm-1": 616, "symmetry": "Eu (⊥ c)", "relative_intensity": 56, "raman_active": false, "kinetic_energy": "O 77%, Ni 23%", "motion": "stretches Ni–O"}, {"frequency_cm-1": 627, "symmetry": "Au (∥ c)", "relative_intensity": 0, "raman_active": false, "kinetic_energy": "O 81%, Ni 18%", "motion": "stretches Ni–O"}, {"frequency_cm-1": 630, "symmetry": "Au (∥ c)", "relative_intensity": 2, "raman_active": false, "kinetic_energy": "O 87%", "motion": "stretches Ni–O"}, {"frequency_cm-1": 636, "symmetry": "Eg", "relative_intensity": null, "raman_active": true, "kinetic_energy": "O 74%, Ni 26%", "motion": "stretches Ni–O"}, {"frequency_cm-1": 645, "symmetry": "Ag", "relative_intensity": null, "raman_active": true, "kinetic_energy": "O 90%", "motion": "stretches Ni–O and Zn–O"}, {"frequency_cm-1": 656, "symmetry": "Au (∥ c)", "relative_intensity": 0, "raman_active": false, "kinetic_energy": "O 90%", "motion": "stretches Ni–O"}, {"frequency_cm-1": 677, "symmetry": "Eg", "relative_intensity": null, "raman_active": true, "kinetic_energy": "O 88%", "motion": "stretches Ni–O and Zn–O"}, {"frequency_cm-1": 679, "symmetry": "Eu (⊥ c)", "relative_intensity": 9, "raman_active": false, "kinetic_energy": "O 90%", "motion": "stretches Ni–O and Zn–O"}, {"frequency_cm-1": 705, "symmetry": "Ag", "relative_intensity": null, "raman_active": true, "kinetic_energy": "O 88%", "motion": "stretches Ni–O and Zn–O"}, {"frequency_cm-1": 709, "symmetry": "Au (∥ c)", "relative_intensity": 8, "raman_active": false, "kinetic_energy": "O 75%, Ni 25%", "motion": "stretches Ni–O"}]}, "ground_state": {"method": "r²SCAN+U", "program": "dft", "energy_above_hull_meV_per_atom": 118, "magnetic_order": "none"}, "notes_on_the_results": {"notes": ["The Born charges, as means over directions and each element's atoms, are 2.39 for Zn, 2.71 for Ni and −1.50 for O."]}, "run_times": {"this_property": ["r²SCAN+U DFPT Γ-point phonons, permittivity and Born charges with their ground state (22 atoms, 5×5×5 k-mesh, 6×6×6 k-mesh for the field's response in a reduced basis): 28 min on 16 vCPUs (AMD EPYC)."]}}